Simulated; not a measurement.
{"material": "amorphous Si₇₀Zr₂₁B₉ oxynitride with 16% N", "nominal_atomic_percent": {"B": 3.2, "N": 10.31, "O": 54.11, "Si": 24.91, "Zr": 7.47}, "how_its_cells_were_made": "The learned potential PET-MAD-S 1.6 cooled 6 melts of about 103 atoms (starting temperature 4200 to 4400 K) at 110 to 120 K/ps, with its pressure corrected to DFT's, to 45% of their starting temperature, and then to 300 K in a few ps. VASP, in r²SCAN+rVV10 without spin, then relaxed each glass's atoms and volume at 0 K. Springs kept the hot anions from pairing. So fast a quench leaves more disorder than a real glass has, and the composition may really crystallise or unmix.", "cell": "Number 6 of 6. One cell's values scatter about the glass's.", "atoms_in_the_cell": {"B": 3, "N": 11, "O": 56, "Si": 26, "Zr": 8}, "structure": {"method": "A learned potential's quench, last relaxed in r²SCAN+rVV10 by our DFT code.", "cubic_cell_side_angstrom": 11.062, "positions_angstrom": {"B": [[0.46, 1.51, 0.16], [2.68, 2.26, 2.4], [0.99, 3.63, 1.08]], "N": [[1.22, 8.42, 6.94], [8.72, 4.14, 5.12], [8.96, 2.32, 3.25], [5.26, 10.41, 2.31], [9.88, 6.68, 4.31], [0.0, 0.6, 3.81], [0.13, 2.34, 1.3], [2.39, 3.44, 1.58], [3.47, 10.45, 11.05], [9.83, 1.76, 5.96], [1.27, 2.66, 5.97]], "O": [[7.3, 1.6, 5.31], [7.47, 2.75, 1.04], [11.02, 7.04, 9.0], [1.62, 8.14, 10.96], [0.33, 0.12, 0.07], [6.39, 3.21, 9.83], [7.96, 2.74, 7.66], [4.48, 7.11, 3.79], [8.07, 8.92, 8.85], [7.2, 6.23, 4.72], [9.34, 0.32, 1.68], [7.82, 9.32, 2.43], [9.85, 7.61, 6.74], [2.18, 2.22, 3.63], [4.11, 4.48, 4.38], [4.69, 1.92, 4.59], [2.86, 6.88, 8.81], [3.29, 4.64, 10.33], [4.18, 7.88, 10.73], [0.94, 2.05, 10.04], [4.35, 9.26, 8.52], [8.66, 4.82, 2.48], [3.09, 10.14, 5.37], [0.75, 4.76, 0.37], [5.74, 0.97, 7.46], [3.91, 2.26, 9.06], [0.91, 9.08, 4.53], [2.36, 6.12, 4.79], [10.52, 9.25, 2.45], [9.09, 9.11, 0.21], [5.55, 6.97, 8.68], [8.03, 10.73, 6.99], [5.41, 1.15, 0.13], [5.0, 3.57, 0.99], [6.5, 9.47, 0.11], [8.08, 0.01, 9.79], [5.95, 10.5, 5.27], [2.4, 0.02, 8.38], [1.88, 4.1, 8.34], [3.53, 1.2, 2.1], [3.79, 5.83, 1.57], [3.23, 8.41, 1.93], [9.83, 0.91, 8.41], [7.12, 5.52, 7.22], [0.02, 4.4, 3.62], [4.73, 6.45, 6.26], [0.77, 11.05, 6.3], [6.44, 3.52, 3.26], [9.38, 9.63, 4.76], [5.83, 7.7, 1.83], [4.48, 4.36, 7.89], [10.5, 3.41, 8.0], [6.86, 8.07, 6.54], [6.12, 3.85, 5.78], [10.36, 9.69, 8.44], [0.64, 5.12, 6.28]], "Si": [[1.64, 9.7, 5.94], [6.35, 9.23, 1.73], [3.37, 3.79, 8.9], [6.09, 2.66, 0.22], [10.22, 1.45, 2.48], [7.85, 9.54, 10.32], [8.69, 2.41, 4.93], [9.57, 5.08, 3.85], [4.42, 0.23, 1.1], [0.78, 3.78, 7.19], [6.07, 6.82, 7.17], [3.02, 8.82, 0.36], [8.79, 10.46, 8.4], [3.63, 4.39, 0.86], [10.88, 8.2, 7.88], [3.99, 6.1, 4.9], [4.33, 7.24, 2.2], [7.38, 4.98, 5.69], [5.36, 3.35, 4.43], [0.3, 1.29, 5.42], [9.47, 2.26, 7.55], [7.88, 3.39, 2.46], [9.22, 9.77, 1.67], [6.78, 0.39, 6.28], [10.71, 9.96, 3.9], [4.2, 7.74, 9.1]], "Zr": [[0.49, 6.98, 5.42], [4.17, 0.09, 9.09], [0.64, 0.26, 9.18], [5.98, 3.01, 7.95], [4.43, 11.05, 4.18], [1.42, 6.34, 10.09], [1.74, 4.01, 4.47], [8.4, 7.93, 5.26]]}}, "density": {"method": "The volume that VASP's r²SCAN+rVV10 gave after the learned potential's quench.", "known_error": "It was 4% from the measured density (root mean square) in 45 oxide glasses and dense films.", "g_per_cm3": 3.12}, "thermal_conductivity": {"method": "Calculated by the harmonic theory of Allen and Feldman, in r²SCAN+rVV10 without spin, by our plane-wave PAW DFT code. That relaxed the cell's atoms again at its volume, to 0.003 eV/Å, and found its force constants by perturbation theory, at 500 eV and Γ. They were interpolated to 4×4×4 wavevectors, with the long-ranged forces of the Born charges. A mode's diffusivity sums its couplings to the others by the heat flux, and we gave that sum's delta function a Gaussian's standard deviation of 1.5 meV, which is four spacings of the lower half of the modes. The modes have Bose–Einstein statistics, and the structure is frozen at every temperature. Anharmonicity, the long free paths of sound waves, any electrons' heat and a film's interfaces are left out.", "known_error": "It usually reads low, and it failed its check on films. For about 55 bulk oxide glasses at room temperature, it gave a median 0.8 of the measured value, and 0.65 to 1.1 for eight in ten. About a quarter of those were measured as diffusivities, which we multiplied by our own heat capacities. For 19 oxide and nitride films the median was 0.8 too, but that range was 0.5 to 1.6, and it predicted the changes between one laboratory's films no better than assuming none. In–Zn and In–Ga–Zn oxides read 0.45 to 0.75, and no oxide of Hf or Zr could be checked. Other temperatures are nearly unchecked, and the cold values can be much lower still, as Si₃N₄'s was at 100 K.", "at_300_k_w_per_m_k": 0.762, "along_x_y_and_z_at_300_k_w_per_m_k": [0.798, 0.742, 0.747], "by_temperature_w_per_m_k": {"100 K": 0.364, "150 K": 0.515, "200 K": 0.621, "250 K": 0.701, "300 K": 0.762, "400 K": 0.849, "500 K": 0.905, "600 K": 0.942}}, "dielectric_response": {"method": "Perturbation theory in r²SCAN+rVV10 by our DFT code, on a shifted 2×2×2 mesh, with the ions' part from the harmonic modes at Γ. One soft mode can dominate that part in a cell.", "known_error": "These weren't themselves checked against measurements. In 356 oxide cells both constants were a median 2% above those of a method in VASP, whose static constant erred by about 25% against measured oxides. That one was 1.6 to 1.8 times too high for five of nine films with much La or Zr, and only 0.4 to 0.6 of the four highest measured constants, those of Nb₂O₅, SrTa₂O₆, LaLuO₃ and a bismuth borate.", "electronic_dielectric_constant": 2.97, "static_dielectric_constant": 7.0, "mean_born_charges_e": {"B": 2.11, "N": -2.17, "O": -1.86, "Si": 3.33, "Zr": 4.41}}, "run_times": ["r²SCAN+rVV10 relaxation, perturbation theory with a field and Allen–Feldman sums in our DFT code (104 atoms): 511 s on 16 vCPUs (AMD EPYC)."]}